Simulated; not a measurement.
{"formula": "LiNpTi2O8", "space_group": "C2/m", "property": "electric field gradients and quadrupole couplings", "method": {"name": "r²SCAN", "program": "dft", "known_error": "In our tests on 74 crystals, 83 quadrupole couplings of various elements lay typically 10% from the measured ones, and within 25% four times in five, though small ones can be far off."}, "notes": ["The gradients are for atoms at rest. Vzz is the tensor's principal value of largest size. A coupling is the size of eQVzz/h, for the isotope's tabulated quadrupole moment Q (Stone, IAEA, INDC(NDS)-0833, 2021). A site's number counts its element's sites in the structure's order. The gradients are calculated with harder PAW data than usual, which can change the gradients at elements other than Np by about a tenth.", "Spin–orbit coupling is left out, which can move the gradients at and beside Np. In our tests it moved some heavy elements' by next to nothing, and Bi's in Bi₂Se₃ by over half.", "The remaining notes are on the crystal's structure and ground state.", "Where empty 5f levels set the gap, that in r²SCAN can be far narrower than a hybrid functional's, and we haven't tested it against measurement.", "With spin–orbit coupling a gap in r²SCAN is usually too narrow, so it needn't be nearer the real one than the gap without."], "caution": "Some of these results are doubtful; see the notes after them.", "values": {"sites": {"Li": {"Vzz_1e21_V_per_m2": 0.136, "asymmetry": 0.51, "isotope": "7Li", "quadrupole_coupling_size_MHz": 0.131, "highest_NQR_line_MHz": 0.068}, "Np": {"Vzz_1e21_V_per_m2": 94.2, "asymmetry": 0.08, "Vzz_axis": "towards a neighbouring O"}, "Ti": {"Vzz_1e21_V_per_m2": -4.69, "asymmetry": 0.99, "isotope": "49Ti", "quadrupole_coupling_size_MHz": 28.0, "highest_NQR_line_MHz": 5.37}, "O1": {"Vzz_1e21_V_per_m2": 1.06, "asymmetry": 0.74, "isotope": "17O", "quadrupole_coupling_size_MHz": 0.658, "highest_NQR_line_MHz": 0.182}, "O2": {"Vzz_1e21_V_per_m2": -3.49, "asymmetry": 0.93, "isotope": "17O", "quadrupole_coupling_size_MHz": 2.16, "highest_NQR_line_MHz": 0.577}, "O3": {"Vzz_1e21_V_per_m2": 4.41, "asymmetry": 0.28, "isotope": "17O", "quadrupole_coupling_size_MHz": 2.73, "highest_NQR_line_MHz": 0.806}, "O4": {"Vzz_1e21_V_per_m2": 3.68, "asymmetry": 0.1, "isotope": "17O", "quadrupole_coupling_size_MHz": 2.28, "highest_NQR_line_MHz": 0.681}}}, "structure": {"cell": {"a": 6.819, "b": 6.791, "c": 5.975, "beta": 92.11}, "sites": [["Li", "2a", 0, 0, 0], ["Np", "2c", 0, 0, 0.5], ["Ti", "4i", 0.4708, 0, 0.2297], ["O", "4g", 0, 0.3187, 0], ["O", "4h", 0, 0.311, 0.5], ["O", "4i", 0.1949, 0, 0.724], ["O", "4i", 0.2014, 0, 0.247]], "relaxed_in": "r²SCAN", "starting_structure": "a calculated one from the Alexandria database"}, "ground_state": {"method": "r²SCAN", "program": "dft", "energy_above_hull_meV_per_atom": 79, "magnetic_order": "none"}, "notes_on_the_results": {"notes": ["Where the asymmetry is near 1, Vzz's sign and axis say little."]}, "run_times": {"this_property": ["r²SCAN single point with electric field gradients (12 atoms, 288 k-points, 800 eV cutoff): 22 s on 4 vCPUs (AMD EPYC)."]}}